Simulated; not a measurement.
{"formula": "TaPt2", "space_group": "Cmcm", "property": "relaxed structure and formation energy", "method": {"name": "r²SCAN", "program": "our DFT code", "known_error": "On alloys and other crystals with few anions or none in our tests, it missed measured formation enthalpies by 0.05 eV per atom and volumes by 1.5% on average."}, "notes": ["A learned potential took the relaxation's first steps, and DFT finished it. No distortion of lower symmetry was looked for, except any that an order of spins or orbitals brings, so the crystal may be unstable against one.", "The values with spin–orbit coupling rest on a further run, with no atom moved. All the others leave it out. In our tests on six compounds, our DFT code and VASP differed by 0.01 eV per atom on average in the coupling's effect on the formation energy.", "The hull is built from a list of measured and predicted phases of these elements, in the same method. Most of those were relaxed by a learned potential and then loosely by DFT, which in a few left the potential's cell as it was.", "In our tests the cohesive energies of 22 transition metals missed by 0.4 eV per atom on average, and a compound carries its elements' errors in proportion.", "The states at the Fermi level are averaged over about 0.1 eV.", "The formation energy is relative to bcc Ta and fcc Pt."], "values": {"formation_energy_eV_per_atom": -0.817, "energy_above_hull_meV_per_atom": 0, "cohesive_energy_eV_per_atom": 7.26, "band_gap_eV": 0.0, "states_at_fermi_level_per_eV_per_atom": 0.35, "unenhanced_sommerfeld_coefficient_mJ_per_K2_per_mol_of_atoms": 0.83, "density_g_per_cm3": 19.62, "volume_Å3_per_atom": 16.12, "magnetic_order": "none", "formation_energy_with_spin_orbit_eV_per_atom": -0.798, "band_gap_with_spin_orbit_eV": 0.0, "states_at_fermi_level_with_spin_orbit_per_eV_per_atom": 0.36, "dimensions_of_bonding": 3, "is_polar": false, "nearest_neighbours_Å": {"Ta–Pt": 2.72}, "neighbours": {"Ta": "10 Pt at 2.72 to 2.85 Å and 4 Ta (2 at 3.27 and 2 at 3.51 Å)", "Pt": "5 Ta at 2.72 to 2.85 Å and 7 Pt (5 at 2.73 to 2.83 and 2 at 3.20 Å)"}, "lowest_mixture_of_other_formulas": [{"formula": "TaPt3", "space_group": "P2_1/m", "share_of_atoms": 0.533, "formation_energy_eV_per_atom": -0.769, "structure_is_from": "the Materials Project"}, {"formula": "Ta3Pt4", "space_group": "I4/mmm", "share_of_atoms": 0.467, "formation_energy_eV_per_atom": -0.734, "structure_is_from": "Alexandria"}], "energy_above_that_mixture_meV_per_atom": -64}, "measured": ["Measured at an unlisted temperature: a = 8.403 Å, b = 4.785 Å and c = 4.744 Å (Transactions of the Metallurgical Society of AIME 233, 855, 1965; COD 1523693). The relaxed volume is 1.4% larger. In the measured cell, the relaxed fractional coordinates put every atom within 0.06 Å of its measured place.", "Measured: volume 15.90 Å³/atom (diffraction)."], "structure": {"cell": {"a": 8.436, "b": 4.808, "c": 4.768}, "sites": [["Ta", "4c", 0, 0.2324, 0.25], ["Pt", "8g", 0.162, 0.7212, 0.25]], "relaxed_in": "r²SCAN", "before_relaxation": {"source": "a measured one from the Crystallography Open Database", "space_group": "Cmcm", "cell": {"a": 8.403, "b": 4.785, "c": 4.744}, "sites": [["Ta", "4c", 0, 0.22, 0.25], ["Pt", "8g", 0.167, 0.72, 0.25]]}}, "notes_on_the_results": {"notes": ["Another structure of this formula, one built by analogy with a form of TaPd₂, in space group Immm, lies 17 meV per atom above the crystal.", "The relaxed crystal is itself among the listed phases, one from the Materials Project, and the Materials Project or the COD lists a sample in its space group.", "No lower state came from starting with parallel spins."]}, "run_times": {"relaxation_and_ground_state": ["Our DFT code, r²SCAN single point, 5 runs (6 atoms): from 3 s (360 k-points, light settings) to 41 s (360 k-points, spin-polarised, light settings) on 4 vCPUs (AMD EPYC), summing to 76 s.", "Our DFT code, r²SCAN relaxation (6 atoms, 448 k-points, 7 steps): 78 s on 4 vCPUs (AMD EPYC).", "Our DFT code, r²SCAN single point with band energies (6 atoms, 448 k-points, bands at 357 k-points): 7 s on 16 vCPUs (AMD EPYC).", "Our DFT code, r²SCAN single point with density of states (6 atoms, 216 k-points, 1,728-point k-mesh for the density of states): 20 s on 4 vCPUs (AMD EPYC).", "Our DFT code, r²SCAN+SOC single point with density of states (6 atoms, 216 k-points, 1,728-point k-mesh for the density of states): 50 s on 16 vCPUs (AMD EPYC).", "Together these used 27 vCPU-minutes."]}}